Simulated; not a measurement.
{"formula": "SrCaCuSi3", "space_group": "Fmmm", "property": "Bader charges", "method": {"name": "r²SCAN, with Bader's analysis of the density", "program": "our DFT code", "known_error": "In our tests on over 100 crystals, our DFT code's and VASP's mean charges of an element differed by 0.01 e in the median, and by about 0.3 e at most, in perchlorates, where our DFT code's match a calculation with all the electrons."}, "notes": ["A Bader charge is not an oxidation state: in a salt it's usually smaller, and in an alloy it also counts how the atoms share the space.", "Our own script averages the atoms' charges, and gives any maximum of the density on a bond between two like atoms of a non-metal or metalloid to those atoms.", "Electrons between the atoms, as in an electride, count as an atom's unless the density has a maximum there."], "structure": {"cell": {"a": 8.13, "b": 9.037, "c": 14.002}, "sites": [["Sr", "8h", 0, 0.2467, 0], ["Ca", "8f", 0.25, 0.25, 0.25], ["Cu", "8i", 0, 0, 0.3329], ["Si", "8i", 0, 0, 0.17], ["Si", "16n", 0.2474, 0, 0.4147]], "relaxed_in": "r²SCAN", "starting_structure": "a calculated one from the Open Quantum Materials Database"}, "values": {"mean_charges_e": {"Sr": 1.36, "Ca": 1.42, "Cu": -0.57, "Si": -0.74}, "mean_basin_volumes_Å3": {"Sr": 18.6, "Ca": 14.6, "Cu": 20.2, "Si": 25.1}}, "ground_state": {"method": "r²SCAN", "program": "our DFT code", "energy_above_hull_meV_per_atom": 4, "magnetic_order": "none"}, "run_times": {"this_property": ["Our DFT code, r²SCAN single point with Bader charges (12 atoms, 360 k-points): 13 s on 16 vCPUs (AMD EPYC)."]}}